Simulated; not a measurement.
{"formula": "TlAgTeCl6", "space_group": "P312", "property": "band gap", "method": {"name": "HSE06, without phonons or spin–orbit coupling, but for the values that name the coupling", "program": "dft", "known_error": "In our tests on ten halides of Tl or Pb, HSE06 without spin–orbit coupling missed the measured gap by 0.3 eV on average, either way."}, "notes": ["HSE06's band edges were sought on its k-mesh, at points where the ground state's bands lie at or near their edges, and where its own levels pointed to a narrower gap. So a place that symmetry doesn't fix is usually taken from those bands, and is only rough.", "The change that spin–orbit coupling makes to the gap is from HSE06 made self-consistent with it.", "In our tests on five halides of Tl or Pb, HSE06's gap with the coupling was 0.4 to 1.0 eV narrower than the measured one.", "Coordinates of k are in the reciprocal axes of the conventional cell."], "structure": {"cell": {"a": 6.925, "c": 6.565}, "sites": [["Tl", "1a", 0, 0, 0], ["Ag", "1d", "1/3", "2/3", 0.5], ["Te", "1f", "2/3", "1/3", 0.5], ["Cl", "6l", 0.3793, 0.0191, 0.7257]], "relaxed_in": "r²SCAN+rVV10", "starting_structure": "a calculated one from the Alexandria database"}, "values": {"band_gap_eV": 2.98, "gap_type": "indirect", "valence_top_at": "Γ", "conduction_bottom_at": "near k = (0.14, 0.14, 0.34)", "least_direct_gap_eV": 3.23, "least_direct_gap_at": "Γ", "band_gap_with_spin_orbit_eV": 2.58, "least_direct_gap_with_spin_orbit_eV": 2.95}, "ground_state": {"method": "r²SCAN+rVV10", "program": "dft", "energy_above_hull_meV_per_atom": 49, "band_gap_eV": 2.39, "band_gap_with_spin_orbit_eV": 2.0, "magnetic_order": "none"}, "run_times": {"this_property": ["HSE06 single point with band energies, 2 runs (9 atoms): 19 s (3×3×3 k-mesh, bands at 3 k-points) and 56 s (4×4×4 k-mesh, bands at 5 k-points) on 16 vCPUs (Intel Xeon).", "HSE06+SOC single point with band energies (9 atoms, 3×3×3 k-mesh, bands at 3 k-points): 3.8 min on 16 vCPUs (Intel Xeon).", "Together these used 81 vCPU-minutes."]}}